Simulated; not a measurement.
{"formula": "HfNiB3", "space_group": "Cmcm", "property": "electric field gradients and quadrupole couplings", "method": {"name": "r²SCAN", "program": "our DFT code", "known_error": "In our tests on 74 crystals, none a known magnet or with a U, 83 quadrupole couplings lay typically 10% from the measured ones, but small ones can be far off, and in four salts with nearly degenerate d orbitals Fe's Mössbauer splittings were mostly 1.6 to 3 times too large."}, "notes": ["The gradients are for atoms at rest. Vzz is the tensor's principal value of largest size. A coupling is the size of eQVzz/h, for the isotope's tabulated quadrupole moment Q (Stone, IAEA, INDC(NDS)-0833, 2021). A site's number counts its element's sites in the structure's order.", "Spin–orbit coupling is left out, which can move the gradients at and beside Hf. In our tests it moved some heavy elements' by next to nothing, and Bi's in Bi₂Se₃ by over half.", "The gradient at Ni is less sure than the known error says. In our repeats of gradients over 0.3 × 10²¹ V/m² that passed our other checks, our DFT code's and VASP's sizes differed by over a quarter at 17 of 48 sites of Ni and 12 of 44 of Ir, against 4% of all others.", "The gradients are those of the magnetic state, whose order, uneven filling of the orbitals or slight distortion can give a site a gradient or an asymmetry that the structure's symmetry forbids. Where it makes a site's atoms differ, the largest is given. An NQR line leaves out the hyperfine field of that order, which would split it."], "caution": "Some of these results are doubtful; see the notes after them.", "structure": {"cell": {"a": 3.347, "b": 17.904, "c": 3.09}, "sites": [["Hf", "4c", 0, 0.0778, 0.25], ["Ni", "4c", 0, 0.7922, 0.25], ["B", "4c", 0, 0.3705, 0.25], ["B", "4c", 0, 0.475, 0.25], ["B", "4c", 0, 0.6787, 0.25]], "relaxed_in": "r²SCAN", "starting_structure": "a calculated one from the Alexandria database"}, "values": {"sites": {"Hf": {"Vzz_1e21_V_per_m2": -8.23, "asymmetry": 0.44, "isotope": "177Hf", "quadrupole_coupling_size_MHz": 671, "highest_NQR_line_MHz": 141}, "Ni": {"Vzz_1e21_V_per_m2": 1.72, "asymmetry": 0.72, "isotope": "61Ni", "quadrupole_coupling_size_MHz": 6.72, "highest_NQR_line_MHz": 3.64}, "B1": {"Vzz_1e21_V_per_m2": -0.77, "asymmetry": 0.53, "Vzz_axis": "along c", "isotope": "11B", "quadrupole_coupling_size_MHz": 0.755, "highest_NQR_line_MHz": 0.395}, "B2": {"Vzz_1e21_V_per_m2": 0.17, "asymmetry": 0.85, "Vzz_axis": "along b (towards a neighbouring B)", "isotope": "11B", "quadrupole_coupling_size_MHz": 0.166, "highest_NQR_line_MHz": 0.093}, "B3": {"Vzz_1e21_V_per_m2": 0.84, "asymmetry": 0.04, "Vzz_axis": "along a", "isotope": "11B", "quadrupole_coupling_size_MHz": 0.824, "highest_NQR_line_MHz": 0.412}}}, "ground_state": {"method": "r²SCAN", "program": "our DFT code", "energy_above_hull_meV_per_atom": 97, "magnetic_order": "antiferromagnetic", "kind_of_order_is_decided_in_this_method": false}, "notes_on_the_results": {"notes": ["By Löwdin's projections, B1's p orbital along the axis of Vzz holds 0.91 electrons, and the two across it 0.89 each on average; B2's p orbital along the axis of Vzz holds 0.84 electrons, and the two across it 0.89 each on average; B3's p orbital along the axis of Vzz holds 0.88 electrons, and the two across it 0.91 each on average. These counts move charge from anions to cations, so they compare only between sites with like neighbours, and to about 0.03 electron. In our tests an imbalance of under 0.2 electron followed the gradient poorly.", "At Hf and Ni, a coarser mesh of k-points may change the gradient by up to a quarter, or by 0.04 × 10²¹ V/m² where it is small.", "Where the asymmetry is near 1, Vzz's sign and axis say little.", "The remaining notes are on the crystal's structure and ground state.", "The magnetic order is undecided, since the lowest states are too close to rank with confidence. DFT often gives a metal weak moments that the real one lacks, so this one's may not be real."]}, "run_times": {"this_property": ["Our DFT code, r²SCAN single point with electric field gradients, 2 runs (20 atoms, spin-polarised): 52 s (484 k-points) and 95 s (1,020 k-points) on 16 vCPUs (AMD EPYC).", "Our DFT code, r²SCAN single point (20 atoms, 480 k-points, spin-polarised): 70 s on 16 vCPUs (AMD EPYC).", "Together these used 58 vCPU-minutes."]}}